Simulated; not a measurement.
{"film": "amorphous In–Ga–Zn oxide (In:Ga:Zn = 5:1:6)", "defect": "one added H", "method": "Plane-wave PAW DFT in VASP 6.6.1, with the potentials In_d, Ga_d_GW, Zn, O and H, at 450 eV, in a periodic amorphous cell of about 72 metal atoms, made self-consistent at the one k-point (¼, ¼, ¼). Each run begins with a rough one in PBEsol, which in a charged cell gives a BRMIX warning, as it starts from neutral atoms. Every run is a single point at a structure that r²SCAN relaxed in our DFT code, in a cell that a learned potential had quenched. A defect's structure is a minimum from a search about one site. It needn't be the lowest there, nor its charge the stable one. The cell has one defect for about 100 O, and a uniform background cancels any charge. Its O are matched to the perfect film's by the least movement, which also names any vacant site, and a distance from the defect is from the nearest of that site and its H. The O K edge is the absorption of X-rays by one O's 1s electron, in the dipole approximation, as the mean of three polarisations. The cell is made self-consistent, without spin, with a whole 1s electron or half of one taken from that O and from the cell, in the meta-GGA r²SCAN or LAK. With that density held, the empty levels are found at four special k-points. A line's energy is its level, plus the cost in total energy of the whole hole in the same functional, plus one constant for each method, which puts crystalline ZnO's highest peak at 537.6 eV, the median of seven published spectra, which span 1.1 eV. Lines are Gaussians, 1 eV wide at half height, and there are no vibrations or excitations of a second electron. Everything is for 528 to 548 eV. The edge is where the cross-section first reaches 0.25 Mb, the mean energy is weighted by it, and a peak is a maximum that stands out by 3% of the highest. An initial-state shift is the depth of r²SCAN's 1s level with no hole, less the mean in the perfect cell. For that, the levels of the half of the atoms that lie furthest from the defect are aligned with the perfect cell's. The O is the hydroxyl's, or at a vacancy the one within 4 Å whose level the vacancy changes most, up or down. It's compared with the O at the same site of the perfect film. A film's spectrum would be the mean over all its O. The initial-state shifts aren't corrected for the charged defect's periodic images or background. In, Ga and Zn count as bonded to O within 2.65, 2.35 and 2.5 Å, and to H within 2.45, 2.2 and 2.25, and H to O within 1.3.", "film's_making": "The film is modelled by 7 cubic, periodic and stoichiometric cells of 162 atoms, with no surface and no hydrogen of their own. A learned potential cooled each from a melt, at 10 K/ps from 1,900 to 700 K, at no pressure. 1 more of this film's cells was dropped for beginning to crystallise. r²SCAN relaxed the cells to zero pressure, though a cube keeps a shear stress of about 1 GPa, and aged them: it put a vacancy (neutral, and +2) or a proton at each O, or a hydride beside each metal atom, relaxed, undid that and relaxed again, and kept any form that was over 0.04 eV lower with no O–O or metal–metal bond. A wider search can still find lower ones. A sputtered or ALD film isn't made so, and its structure may differ.", "known_errors": "At three sites in r²SCAN with a whole hole, a 3×3×3 mesh in place of the four k-points changed the cross-section by 1% on average, and moved the edge and peaks by at most 0.1 eV, though a faint peak can come or go. No larger cell was tried, and no second code has repeated a spectrum.", "lab_check": "Six measured peaks of crystalline β-Ga₂O₃, In₂O₃ and Mg(OH)₂ were compared with our nearest ones. On the scale that we had fixed beforehand, from the highest peaks of ZnO and MgO, r²SCAN's with a whole hole were 1.0 eV off on average, or 30% of the peaks' spacing, which misses our bar of 15%. That matched different peaks of MgO, so after seeing the spectra we set the scale here on ZnO alone. On it the miss is 0.5 eV (15%) with a whole hole in either functional, which is no fresh test. Half a hole does as well on the oxides, but gives no separate first peak in the hydroxide. The heights weren't checked, and we found no measured spectrum of a film like these or of a defect.", "series": "O K edges: added H atoms in amorphous In–Ga–Zn oxide (In:Ga:Zn = 5:1:6)", "cell": {"name": "cell 5, site 123", "atoms_with_no_defect": "In30 Ga6 Zn36 O90", "side_Å": 12.78, "film's_density_g/cm³": 6.14}, "charge": "+1", "hydrogen_is": "a hydroxyl", "atoms_within_4_Å_of_the_defect_or_described_below,_by_their_numbers_in_this_cell,_xyz_in_Å": "H 162: 0.00 0.00 0.00; O 139: 0.50 0.37 0.75; O 86: 1.13 0.36 -2.03; O 123: -2.30 0.48 0.34; In 28: 2.15 1.28 -0.48; In 21: -1.13 1.09 2.02; In 10: 1.91 -1.13 1.49; Ga 32: -2.38 -0.67 -1.11; O 91: 1.63 -2.18 -0.55; O 159: -0.73 2.59 -1.06; O 72: -1.67 -2.34 -0.64; Zn 46: -0.52 1.41 -2.56; Zn 40: 0.01 -3.18 0.21; O 109: 0.34 -2.53 2.06; O 151: -1.97 0.14 -2.68; In 4: 1.49 -1.62 -2.62; O 127: 3.36 0.35 0.94; O 143: 1.99 3.23 0.33; O 92: 0.21 2.31 3.04; O 108: -1.37 -0.13 3.73; O 125: 1.75 -0.42 3.55", "O": "atom 139", "is": "a hydroxyl's O", "neighbours_(and_how_many_O_each_metal_has)": "In at 2.19 Å (5 O), In at 2.19 Å (6 O), In at 2.25 Å (5 O); H at 0.969 Å", "from_the_defect_Å": 0.97, "in_the_perfect_film": "In at 2.05 Å (5 O), In at 2.07 Å (6 O), In at 2.08 Å (5 O)", "moved_from_there_Å": 0.11, "initial-state_shift_in_r²SCAN_eV": 1.27, "of_which_the_change_from_the_perfect_film_eV": 1.89, "absorption_in_the_perfect_film": {"cross-section_in_Mb_at_every_0.5_eV_from_528_eV": {"r²SCAN, whole hole": "0.00 0.00 0.00 0.00 0.02 0.05 0.13 0.31 0.56 0.74 0.81 0.80 0.75 0.68 0.72 0.69 0.60 0.58 0.62 0.65 0.66 0.64 0.62 0.64 0.67 0.65 0.60 0.51 0.44 0.40 0.38 0.37 0.33 0.30 0.28 0.28 0.30 0.30 0.32 0.34 0.34", "r²SCAN, half a hole": "0.00 0.00 0.00 0.02 0.05 0.09 0.20 0.35 0.51 0.66 0.79 0.87 0.83 0.84 0.84 0.71 0.66 0.71 0.76 0.77 0.75 0.75 0.78 0.82 0.84 0.81 0.74 0.65 0.57 0.52 0.49 0.45 0.39 0.35 0.34 0.35 0.36 0.36 0.38 0.38 0.37", "LAK, whole hole": "0.00 0.00 0.00 0.00 0.02 0.05 0.14 0.32 0.54 0.71 0.78 0.79 0.76 0.70 0.72 0.68 0.60 0.58 0.60 0.62 0.63 0.60 0.59 0.60 0.64 0.64 0.60 0.51 0.43 0.39 0.37 0.35 0.32 0.29 0.28 0.28 0.29 0.30 0.31 0.33 0.33"}, "peaks_in_eV_(and_Mb)": {"r²SCAN, whole hole": "533.1 (0.81), 535.1 (0.73), 537.8 (0.66), 540.1 (0.67)", "r²SCAN, half a hole": "533.5 (0.87), 534.7 (0.86), 537.3 (0.77), 539.9 (0.84)", "LAK, whole hole": "533.5 (0.79), 537.8 (0.63), 540.2 (0.65)"}, "edge_eV": {"r²SCAN, whole hole": 531.37, "r²SCAN, half a hole": 531.19, "LAK, whole hole": 531.35}, "mean_energy_eV": {"r²SCAN, whole hole": 538.34, "r²SCAN, half a hole": 538.53, "LAK, whole hole": 538.31}}, "absorption_with_the_defect": {"cross-section_in_Mb_at_every_0.5_eV_from_528_eV": {"r²SCAN, whole hole": "0.00 0.00 0.00 0.00 0.00 0.00 0.00 0.00 0.00 0.02 0.05 0.14 0.38 0.85 1.50 1.70 1.32 0.94 0.68 0.61 0.60 0.60 0.65 0.82 0.92 0.79 0.68 0.72 0.78 0.75 0.62 0.46 0.37 0.32 0.29 0.29 0.31 0.31 0.29 0.29 0.30", "r²SCAN, half a hole": "0.00 0.00 0.00 0.00 0.00 0.00 0.00 0.00 0.01 0.03 0.06 0.16 0.32 0.53 0.79 1.10 1.32 1.24 0.98 0.79 0.66 0.63 0.77 0.98 0.97 0.84 0.83 0.94 1.07 1.05 0.88 0.69 0.53 0.42 0.38 0.39 0.39 0.36 0.34 0.34 0.35", "LAK, whole hole": "0.00 0.00 0.00 0.00 0.00 0.00 0.00 0.00 0.00 0.02 0.05 0.13 0.37 0.87 1.55 1.71 1.29 0.95 0.69 0.59 0.59 0.61 0.64 0.76 0.87 0.77 0.65 0.65 0.70 0.72 0.64 0.50 0.39 0.33 0.29 0.28 0.30 0.30 0.29 0.29 0.29"}, "peaks_in_eV_(and_Mb)": {"r²SCAN, whole hole": "535.3 (1.73), 539.9 (0.92), 542.1 (0.78)", "r²SCAN, half a hole": "536.1 (1.33), 539.7 (1.01), 542.2 (1.09)", "LAK, whole hole": "535.3 (1.75), 540.0 (0.87), 542.4 (0.72)"}, "edge_eV": {"r²SCAN, whole hole": 533.78, "r²SCAN, half a hole": 533.8, "LAK, whole hole": 533.81}, "mean_energy_eV": {"r²SCAN, whole hole": 539.25, "r²SCAN, half a hole": 539.91, "LAK, whole hole": 539.22}}, "change_from_the_perfect_film_eV": {"edge": {"r²SCAN, whole hole": 2.41, "r²SCAN, half a hole": 2.61, "LAK, whole hole": 2.46}, "mean energy": {"r²SCAN, whole hole": 0.91, "r²SCAN, half a hole": 1.38, "LAK, whole hole": 0.91}}, "run_times": ["r²SCAN ground state, with core levels and field gradients, in VASP, 2 runs (162 to 163 atoms): 504 to 633 s each on 16 vCPUs (AMD EPYC, Intel Xeon).", "r²SCAN single point with a core hole, and its absorption at that density, in VASP, 2 runs (162 to 163 atoms): 2,194 to 2,268 s each on 16 vCPUs (AMD EPYC, Intel Xeon).", "r²SCAN single point with half a core hole, and its absorption at that density, in VASP, 2 runs (162 to 163 atoms): 1,502 to 2,550 s each on 16 vCPUs (AMD EPYC).", "LAK single point with a core hole, and its absorption at that density, in VASP, 2 runs (162 to 163 atoms): 2,379 to 2,996 s each on 16 vCPUs (AMD EPYC, Intel Xeon).", "LAK ground state, with core levels and field gradients, in VASP, 2 runs (162 to 163 atoms): 728 to 1,244 s each on 16 vCPUs (AMD EPYC)."]}